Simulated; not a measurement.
{"formula": "K3NpSb2Te6", "space_group": "C2/m", "property": "refractive index and optical absorption", "method": {"name": "r²SCAN+rVV10 by independent particles, moved to HSE06's gap, without excitons, local fields, phonons or spin–orbit coupling", "program": "dft", "known_error": "We have no test on magnets, and in our tests on 54 other crystals with direct gaps over 1.2 eV, it missed the refractive index measured below the gap by 3% on average."}, "notes": ["Spin–orbit coupling, which is left out, splits a partly filled f shell, and may change the gap and this spectrum markedly.", "The onsets share the error of HSE06's gap. We have no test on such magnets, and in our tests on four magnetic dioxides of actinides HSE06 missed the measured gap by 0.3 eV on average.", "The remaining notes are on the crystal's structure and ground state.", "A partly filled 5f shell has several states in r²SCAN, and a calculation can end in one that is up to 0.1 eV per atom above the lowest, with another gap and another ranking of the magnetic orders.", "The ground state's moments on neptunium are the spins alone, without the orbital moments that spin–orbit coupling brings. The real moments on neptunium, and their order, may be quite different, or they may vanish.", "With moments on an open 5f shell, the gap in r²SCAN+rVV10 was typically one to two thirds of HSE06's in our tests, both without spin–orbit coupling, which may narrow them.", "With spin–orbit coupling a gap in r²SCAN+rVV10 is usually too narrow, so it needn't be nearer the real one than the gap without.", "r²SCAN+rVV10 can choose the wrong magnetic order, or give one to a crystal that really has none."], "caution": "Some of these results are doubtful; see the notes after them.", "structure": {"cell": {"a": 7.801, "b": 13.513, "c": 8.543, "beta": 107.74}, "sites": [["K", "2a", 0, 0, 0], ["K", "4g", 0, 0.335, 0], ["Np", "2d", 0, 0.5, 0.5], ["Sb", "4h", 0, 0.167, 0.5], ["Te", "4i", 0.23, 0, 0.7115], ["Te", "8j", 0.241, 0.3296, 0.7119]], "relaxed_in": "r²SCAN+rVV10", "starting_structure": "a calculated one from the Alexandria database"}, "values": {"refractive_index_at_long_wavelengths": 3.06, "electronic_permittivity": 9.38, "refractive_index_at_589_nm": 3.91, "refractive_index_at_589_nm_by_polarisation": {"perpendicular to the ab plane": 3.25, "at 8° from b": 4.18, "at 8° from a": 4.22}, "birefringence_at_long_wavelengths": 0.378, "birefringence_at_589_nm": 0.978, "abbe_number": null, "onset_of_direct_absorption_at_1_per_μm_eV": 2.18, "onset_above_band_gap_eV": 0.22, "onset_of_direct_absorption_at_10_per_μm_eV": 2.28, "direct_absorption_at_589_nm_per_μm": 0.19, "efficiency_of_an_ideal_solar_cell_0.5_μm_thick_by_direct_absorption_percent": 17.5}, "ground_state": {"method": "r²SCAN+rVV10", "program": "dft", "energy_above_hull_meV_per_atom": 6, "magnetic_order": "antiferromagnetic"}, "notes_on_the_results": {"notes": ["Every transition is moved up by 0.53 eV, which makes the least direct gap 2.00 eV, as in HSE06. The band gap in HSE06 is 1.96 eV, and without phonons nothing is absorbed between the two.", "The transition across r²SCAN+rVV10's least direct gap is forbidden or nearly so: its Kane energy 2|p|²/m is under 0.01 eV. The first transition at that point whose mean Kane energy is 1 eV or more lies 0.35 eV higher.", "Some polarisation reaches 1 per μm at 2.17 eV, and at 2.26 eV all of them do, a spread of 0.09 eV. The first polarisation lies at 9° from a and the last nearly perpendicular to the ab plane, 89° apart.", "Up to 9 eV, the mean ε₂, smoothed by 0.1 eV, has peaks of 20 at 3.6 eV and 6.2 at 6.6 eV.", "Light of 589 nm lies above the direct gap, so the index there is the real part of a complex one, which we haven't tested and which can change fast with the wavelength. The mean index rises by 0.9567 from 656 to 486 nm, for an Abbe number of 3.1, which doesn't count, since the crystal absorbs at or near those wavelengths.", "Sunlight (AM1.5G) offers 15.5 mA/cm² above the band gap of 1.96 eV, of which a film 500 nm thick on a mirror, with no reflection at its front, absorbs 11.5. With only the radiative loss of a perfect absorber with that gap, a film's efficiency would be 17.5%.", "In a magnet one shift for all transitions is crude, and those within an ion's own shell, which colour many such crystals, are missing. With Np, spin–orbit coupling could lower the edge by anything from almost nothing to about 1.2 eV, and no value from this spectrum is corrected for that. If p, d or f levels of Np, Sb and Te form a band edge, spin–orbit coupling mixes them, which can brighten a weak or forbidden transition, though not one that parity forbids, and can shrink the spread between polarisations. r²SCAN+rVV10 misplaces the f levels of Np, so the transitions from or to them are unreliable.", "The remaining notes are on the crystal's structure and ground state.", "The spins lie 7.8 Å or more apart and hardly couple, so they would be paramagnetic at all but the lowest temperatures.", "The ground state's band edges weren't searched for again with spin–orbit coupling, so its gap with that may be too wide."]}, "run_times": {"this_property": ["HSE06 single point with band energies, 2 runs (24 atoms, 8 k-points, bands at 7 k-points, spin-polarised): 17 to 34 min each on 32 vCPUs (Intel Xeon).", "PBEsol+U single point, 2 runs (24 atoms, 4 k-points, spin-polarised): 36 s to 19 min each on 4 vCPUs (Intel Xeon).", "PBEsol+U search for the lowest filling of the orbitals (24 atoms, 4 k-points, spin-polarised, light settings): 11 min on 4 vCPUs (Intel Xeon).", "r²SCAN+rVV10 single point with independent-particle optics, 2 runs (24 atoms, 48 k-points, spin-polarised): 11 min (1 k-point for the optics, 65 empty bands) and 2.8 h (169 empty bands, k·p interpolation between the k-points) on 16 vCPUs (Intel Xeon).", "Together these used 77 vCPU-hours."]}}